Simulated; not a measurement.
{"title": "On amorphous SiO₂ with 1.4 free OH per nm², TaF₅ hands one F to one Si atom, while the rest of it bonds to an O atom", "sort": "barrier of a ligand's transfer to an oxide", "process": "A model of a step in thermal atomic layer etching. Materials and reagents are varied systematically, so this pair needn't be a known or workable etch.", "equation": "O* + TaF₅ → O–TaF₄* + F*", "notation": "A star marks what is bound to the surface. Each gas is the one written molecule, though some would condense or form dimers, as those of Al and Ga do strongly.", "surface": "amorphous SiO₂ with 1.4 free OH per nm². The reacting atom is one of the top Si atoms, chosen for its low coordination. It starts with 4 O as neighbours. Only paths that hand the ligand to that atom were searched.", "series": [{"series": "On oxides, TaF₅ hands one F to a metal atom, while the rest of it bonds to an O atom", "what_changes": "the surface", "here": "amorphous SiO₂ with 1.4 free OH per nm²"}, {"series": "On amorphous SiO₂ with 1.4 free OH per nm², a reagent hands one F to one Si atom, while the rest of it bonds to an O atom", "what_changes": "the reagent", "here": "TaF₅"}, {"series": "On amorphous SiO₂ with 1.4 free OH per nm², MF₅ hands one F to one Si atom, while the rest of it bonds to an O atom", "what_changes": "the central atom M", "here": "Ta"}], "method": {"slab": "The slab was cut from a glass that the learned potential PET-MAD-S 1.6 quenched from the melt, and that r²SCAN+rVV10 relaxed to zero stress. Its lower part is held, and the cut bonds there are capped with H or OH. That potential chose which silanols to condense, and annealed the top, and r²SCAN+rVV10 then chose among several forms. For this record DFT relaxed all but the 34 held atoms of the slab's 95 (Si₂₉H₈O₅₈), in a periodic cell of 12.05 by 12.04 Å at 91° (1.45 nm²) that is 27.5 Å high.", "dft": "Plane-wave PAW DFT, with a cutoff of 570 eV (around which the plane waves fade out), the Γ point alone, Gaussian smearing of 0.02 eV and a dipole correction. Each gas is one molecule in a box, at the same cutoff. Structures were converged on r²SCAN+rVV10's own forces, to 0.03 eV/Å unless a doubt says otherwise, by our optimiser, in which a learned potential only chooses the next point. Each energy is then a single point with a search for lower electronic states, magnetic ones included. The values in HSE06-D3(BJ), rev-vdW-DF2, RPBE and ωB97M-V are such single points on r²SCAN+rVV10's structures, and not those methods' own minima or saddles. RPBE has no dispersion term, so can put a state that dispersion binds, as it does a large adsorbed molecule, far too high.", "search": "Paths were searched with the potential PET-MAD (PET-MAD-S 1.6, learned from r²SCAN without spin), with D3(BJ) added. From 20 choices of reacting atoms it relaxed 224 poses with the bonds half made, tried to climb from 32 of them to saddles, and drove the bonds from 20 other starts, and found 23 paths, repeats included. The choices were of these sorts: Ta goes to a terminal O of the same Si atom; Ta goes to a bridging O of the same Si atom. 3 of the lowest paths were then tried in DFT. The record gives one that runs downhill from the gas if there is one, and otherwise the lowest, preferring those without side reactions. Each saddle has a negative curvature in DFT, and was followed down on both sides. A lower path, or another reaction altogether, may exist. Any barrier between the gas and the path's start wasn't searched for in DFT.", "zero_point_terms": "They are harmonic, from the vibrations of 12 atoms at and around the reacting bonds, with all the others held.", "warnings": "The optimiser's points go through the program's interface for dynamics, which can warn of a trajectory's energy whenever the search jumps to an unrelated structure. A real change of electronic state at a given structure shows against its single point, and is then listed as a doubt."}, "known_errors": ["This sort of step hasn't been checked against measurements on surfaces.", "A search with twice the effort and another seed led DFT to a highest saddle or a product over 0.1 eV lower in 8 of 28 repeated cases (by up to 1.19 eV), and to another sort of outcome in 3. On bare oxides alone, it found a lower one in 4 of 7. A finer k-mesh changed 14 cases' energies by 0.003 eV on average (0.4% of their mean size), and by at most 0.01.", "Molecules and crystals passed our check of the changes between like cases, against measured or tabulated enthalpies, which include the vibrations that these energies lack. r²SCAN+rVV10's mean errors, with their shares of the enthalpies' mean size, were 0.17 eV (5%) for 19 sublimations of halides, 0.10 eV (9%) for 13 gaseous dimers and adducts, 0.31 eV (33%) for 9 gas reactions that each exchange two to four F for Cl (half of it from InF₃ alone) and 0.33 eV (35%) for 4 reactions that form gaseous acetylacetonates. In the first two groups its values mostly lie above the enthalpies. On r²SCAN+rVV10's structures the four shares were 4, 8, 50 and 52% in HSE06-D3(BJ); 11, 10, 39 and 46% in rev-vdW-DF2; 43, 42, 41 and 53% in RPBE; 4, 5, 35 and 24% in ωB97M-V.", "Energies are electronic ones, extrapolated to no smearing, with no zero-point, thermal or entropy terms and no spin–orbit coupling. They hold for this slab and coverage, and the slab's size wasn't varied for this case.", "Products in which the halogen has also taken the site of one of the surface's O weren't sought, so the series leave out the few that turned up. "], "doubts": ["This is one patch of 1.5 nm² of one glass, whose sites differ from each other and from other patches'. It has strained small rings, and hollows about 5 Å deep. Its two silanols are a vicinal pair, with no hydrogen bond. One top Si is strongly flattened, and may be unusually reactive.", "The reacting Si is in a strained three-membered ring, so it's probably more reactive than most of a silica surface.", "Some of these results are doubtful; see the notes after them."], "reacting_bonds": {"site_and_mechanism": "Ta goes to a terminal O of the same Si atom", "bonds_to_form": ["F101–Si79", "Ta96–O94"], "bonds_to_break": ["Ta96–F101"], "bonds_free_to_break_or_stay": ["O94–Si79"]}, "outcome": "Two saddles were found on the path.", "values": [{"quantity": "barrier", "definition": "The energy of saddle 1 less that of the adsorbed complex. It's the path's largest rise from a minimum to a later saddle. The path itself starts 0.41 eV above the latter, and no barrier between those two was calculated. Each method takes its own largest such value, among the sound states that it calculated, so in RPBE it's from the adsorbed complex to saddle 2.", "eV": {"r²SCAN+rVV10": 1.1, "HSE06-D3(BJ)": 1.14, "rev-vdW-DF2": 1.04, "RPBE": 1.28, "ωB97M-V": 1.11}, "agreement": "The slab's 4 methods with dispersion span 0.10 eV, or 9% of r²SCAN+rVV10's value.", "zero_point_term_to_add_eV": {"r²SCAN+rVV10": 0.01}}, {"quantity": "saddle's energy from the gas", "definition": "The energy of saddle 1 less that of the reactants apart. It's negative where the saddle lies below the gas's level. Each method takes its own largest such value, among the sound states that it calculated, so in RPBE it's from the reactants apart to saddle 2.", "eV": {"r²SCAN+rVV10": -0.27, "HSE06-D3(BJ)": -0.17, "rev-vdW-DF2": -0.04, "RPBE": 1.09, "ωB97M-V": -0.25}, "agreement": "The slab's 4 methods with dispersion agree on the sign, and span 0.23 eV, or 85% of r²SCAN+rVV10's value. RPBE, without dispersion, has the opposite sign to r²SCAN+rVV10.", "zero_point_term_to_add_eV": {"r²SCAN+rVV10": 0.04}}, {"quantity": "reverse barrier, with further reactions", "definition": "The energy of saddle 1 less that of the path's end. It's the largest such rise on the way back from the path's end. Each method takes its own largest such value, among the sound states that it calculated, so in RPBE it's from the path's end to saddle 2. It isn't that of the equation as written, since other bonds have changed too (in the path's end, Si71–O78 parted).", "eV": {"r²SCAN+rVV10": 2.0, "HSE06-D3(BJ)": 2.02, "rev-vdW-DF2": 1.88, "RPBE": 2.17, "ωB97M-V": 2.0}, "agreement": "The slab's 4 methods with dispersion span 0.14 eV, or 7% of r²SCAN+rVV10's value.", "zero_point_term_to_add_eV": {"r²SCAN+rVV10": 0.01}}, {"quantity": "largest rise", "definition": "Each method's own largest rise from one state to a later one, between the reactants and the products, among the states that it calculated. In r²SCAN+rVV10 it's from the adsorbed complex to saddle 1.", "eV": {"r²SCAN+rVV10": 1.1, "HSE06-D3(BJ)": 1.14, "rev-vdW-DF2": 1.04, "RPBE": 1.28, "ωB97M-V": 1.11}, "agreement": "The slab's 4 methods with dispersion span 0.10 eV, or 9% of r²SCAN+rVV10's value.", "zero_point_term_to_add_eV": {"r²SCAN+rVV10": 0.01}}, {"quantity": "adsorption energy", "definition": "The energy of the adsorbed complex less that of the reactants apart. It's negative where the gas binds. That state is a chemically bound adduct, with Ta96–O91 formed. Only places near the reacting sites were searched.", "eV": {"r²SCAN+rVV10": -1.36, "HSE06-D3(BJ)": -1.3, "rev-vdW-DF2": -1.08, "RPBE": -0.19, "ωB97M-V": -1.36}, "agreement": "The slab's 4 methods with dispersion agree on the sign, and span 0.28 eV, or 21% of r²SCAN+rVV10's value. RPBE, without dispersion, has the same sign as r²SCAN+rVV10.", "zero_point_term_to_add_eV": {"r²SCAN+rVV10": 0.03}}, {"quantity": "reaction energy, with further reactions", "definition": "The energy of the path's end less that of the reactants apart. It's negative where the step releases energy. The product is the minimum in which this path ends, and may not be the lowest. It isn't that of the equation as written, since other bonds have changed too (in the path's end, Si71–O78 parted).", "eV": {"r²SCAN+rVV10": -2.27, "HSE06-D3(BJ)": -2.19, "rev-vdW-DF2": -1.92, "RPBE": -1.09, "ωB97M-V": -2.26}, "agreement": "The slab's 4 methods with dispersion agree on the sign, and span 0.35 eV, or 15% of r²SCAN+rVV10's value. RPBE, without dispersion, has the same sign as r²SCAN+rVV10.", "zero_point_term_to_add_eV": {"r²SCAN+rVV10": 0.03}}, {"quantity": "reaction energy to the lowest product found", "definition": "The same equation's energy, to the lowest product of a separate search over sites and conformers, which a learned potential proposed and DFT relaxed. No path to that product was calculated. This case's series take this value. Its route or site: Ta goes to a bridging O of the same Si atom. In it Si79 is bonded to F97, O70, O68 and O94; O80 is bonded to Si75 and Ta96; Ta96 is bonded to F101, F98, F99, F100, O80 and O94; F97 is bonded to Si79.", "eV": {"r²SCAN+rVV10": -2.51, "HSE06-D3(BJ)": -2.45, "rev-vdW-DF2": -2.06, "RPBE": -1.23, "ωB97M-V": -2.46}, "agreement": "The slab's 4 methods with dispersion agree on the sign, and span 0.45 eV, or 18% of r²SCAN+rVV10's value. RPBE, without dispersion, has the same sign as r²SCAN+rVV10."}], "rate_constants": {"about": "log₁₀ of rates in s⁻¹ over one saddle at one site, by harmonic transition-state theory. Each takes its method's energies, and r²SCAN+rVV10's quantum vibrations of the atoms that the zero-point terms cover, with those under 50 cm⁻¹ raised to that. The spread is that of the methods with dispersion. It isn't the whole error, since tunnelling, other paths, anharmonic motion and the other atoms' entropy are left out. None is given where a barrier is too low for the theory, or from a molecule that the method binds by under 3kT. They haven't been checked against measurements, and aren't rates of growth or etching.", "tables": [{"of": "From the gas over saddle 1. It's for a free site and an ideal gas at 1 Torr, and holds while adsorbed molecules mostly desorb again. None is given where they would mostly fill the site. In RPBE another of the path's rises is larger, so there the step can be slower than this.", "rates": [{"celsius": 150, "log10_per_second": {"r²SCAN+rVV10": null, "HSE06-D3(BJ)": null, "rev-vdW-DF2": -0.9, "RPBE": -12.6, "ωB97M-V": null}}, {"celsius": 250, "log10_per_second": {"r²SCAN+rVV10": null, "HSE06-D3(BJ)": 0.5, "rev-vdW-DF2": -0.8, "RPBE": -10.3, "ωB97M-V": null}}, {"celsius": 350, "log10_per_second": {"r²SCAN+rVV10": 1.1, "HSE06-D3(BJ)": 0.3, "rev-vdW-DF2": -0.7, "RPBE": -8.7, "ωB97M-V": 1.0}, "spread_in_decades": 1.8}]}, {"of": "From the adsorbed complex over saddle 1. The molecule can desorb instead, so this doesn't rank gases by how readily they react. In RPBE another of the path's rises is larger, so there the step can be slower than this.", "rates": [{"celsius": 150, "log10_per_second": {"r²SCAN+rVV10": -1.3, "HSE06-D3(BJ)": -1.8, "rev-vdW-DF2": -0.6, "RPBE": -1.8, "ωB97M-V": -1.5}, "spread_in_decades": 1.2}, {"celsius": 250, "log10_per_second": {"r²SCAN+rVV10": 1.2, "HSE06-D3(BJ)": 0.8, "rev-vdW-DF2": 1.7, "RPBE": 0.8, "ωB97M-V": 1.0}, "spread_in_decades": 0.9}, {"celsius": 350, "log10_per_second": {"r²SCAN+rVV10": 2.8, "HSE06-D3(BJ)": 2.6, "rev-vdW-DF2": 3.3, "RPBE": 2.5, "ωB97M-V": 2.8}, "spread_in_decades": 0.7}]}]}, "notes": ["The bond Ta96–O94 is already made at the path's start, so the reagent is chemically bound there, and any barrier to that bond's forming is unknown."], "states": {"about": "All of these are r²SCAN+rVV10's, unless a key names another method. An atom's number is its place in the cell, and a bonded neighbour is any atom within about 1.3 times the sum of the covalent radii, which at a saddle can be a mere contact. Energies count from the surface before the step, with any arriving gas far away. An imaginary wavenumber is from DFT's curvature along a direction that the optimiser's model gave, so its size is a lower limit. Stiff vibrations are the harmonic ones above 1300 cm⁻¹, of the atoms around the reacting bonds alone. A slab's gap and edges are those of the whole thin slab at its k-points, surface states and underside included, so they aren't the material's own. Where a molecule has no bound empty level, its LUMO is a state of its box. The dipole is the whole cell's, and is positive where its positive end is on top. A bond is called parted once it's over a fifth longer than at first, so its atoms can still be bonded neighbours.", "in_order": [{"state": "the surface before the step", "is": "a minimum", "lengths_Å": {"O94–Si79": 1.62}, "stiff_vibrations_per_cm": [3894], "bonded_neighbours_Å": {"Si79": "O94 1.62, O70 1.62, O68 1.65, O80 1.67", "O94": "H95 0.96, Si79 1.62"}, "bader_charges_e": {"Si79": 3.34, "O94": -1.43}, "gap_eV": {"r²SCAN+rVV10": 5.78, "HSE06-D3(BJ)": 6.88}, "band_edges_from_the_vacuum_eV": {"r²SCAN+rVV10": {"highest_filled": -7.85, "lowest_empty": -2.07}, "HSE06-D3(BJ)": {"highest_filled": -8.77, "lowest_empty": -1.89}}, "dipole_e_Å": -0.31}, {"state": "the arriving gas", "is": "a molecule of TaF₅", "lengths_Å": {"Ta96–F101": 1.88}, "bonded_neighbours_Å": {"Ta96": "F100 1.84, F97 1.84, F98 1.84, F99 1.88, F101 1.88", "F101": "Ta96 1.88"}, "bader_charges_e": {"Ta96": 3.21, "F101": -0.66}, "homo_lumo_gap_eV": {"r²SCAN+rVV10": 7.47, "HSE06-D3(BJ)": 9.0}}, {"state": "the adsorbed complex", "is": "a minimum off the path, the lowest that was found with the gas whole, which may lie at another site", "energy_eV": -1.36, "lengths_Å": {"Ta96–F101": 1.88, "Ta96–O91": 2.24, "Ta96–Si72": 3.55}, "stiff_vibrations_per_cm": [3845], "bonded_neighbours_Å": {"Si72": "O60 1.62, O70 1.63, O93 1.63, O91 1.69", "O91": "H92 0.96, Si72 1.69, Ta96 2.24", "Ta96": "F99 1.86, F97 1.88, F101 1.88, F98 1.88, F100 1.89, O91 2.24", "F101": "Ta96 1.88"}, "bader_charges_e": {"Si72": 3.35, "O91": -1.42, "Ta96": 3.24, "F101": -0.67, "sum over the atoms from the gas": -0.11}, "gap_eV": {"r²SCAN+rVV10": 4.97, "HSE06-D3(BJ)": 6.3}, "dipole_e_Å": -0.4, "other_bonds_since_the_reactants": "O91–Ta96 formed"}, {"state": "the path's start", "is": "a minimum", "energy_eV": -0.95, "lengths_Å": {"F101–Si79": 2.88, "Ta96–O94": 2.24, "Ta96–F101": 1.88, "O94–Si79": 1.68}}, {"state": "saddle 1", "is": "a saddle", "energy_eV": -0.27, "lengths_Å": {"F101–Si79": 1.76, "Ta96–O94": 2.03, "Ta96–F101": 2.15, "O94–Si79": 1.94}, "angles_deg": {"Ta96–F101–Si79": 111, "O94–Si79–F101": 75, "F101–Ta96–O94": 65, "Si79–O94–Ta96": 109}, "imaginary_wavenumber_per_cm": 41, "stiff_vibrations_per_cm": [3658], "bonded_neighbours_Å": {"Si79": "O70 1.63, O68 1.67, O80 1.70, O94 1.94, F101 1.76", "O94": "H95 0.97, Si79 1.94, Ta96 2.03", "Ta96": "F99 1.85, F98 1.85, F100 1.87, F97 1.88, F101 2.15, O94 2.03", "F101": "Si79 1.76, Ta96 2.15"}, "bader_charges_e": {"Si79": 3.35, "O94": -1.34, "Ta96": 3.23, "F101": -0.82, "sum over the atoms from the gas": -0.18}, "gap_eV": {"r²SCAN+rVV10": 4.78, "HSE06-D3(BJ)": 6.1}, "dipole_e_Å": -0.65}, {"state": "intermediate 1", "is": "a minimum", "energy_eV": -0.72, "lengths_Å": {"F101–Si79": 1.63, "Ta96–O94": 1.92, "Ta96–F101": 2.38, "O94–Si79": 2.82}}, {"state": "saddle 2", "is": "a saddle", "energy_eV": -0.72, "lengths_Å": {"F101–Si79": 1.62, "Ta96–O94": 1.92, "Ta96–F101": 2.43, "O94–Si79": 2.82}, "angles_deg": {"Ta96–F101–Si79": 125, "O94–Si79–F101": 65, "F101–Ta96–O94": 72, "Si79–O94–Ta96": 98}, "imaginary_wavenumber_per_cm": 18, "stiff_vibrations_per_cm": [3710], "bonded_neighbours_Å": {"Si79": "O70 1.61, O80 1.64, O68 1.64, F101 1.62", "O94": "H95 0.97, Ta96 1.92", "Ta96": "F98 1.86, F99 1.86, F100 1.87, F97 1.90, F101 2.43, O94 1.92", "F101": "Si79 1.62, Ta96 2.43"}, "bader_charges_e": {"Si79": 3.35, "O94": -1.22, "Ta96": 3.19, "F101": -0.86, "sum over the atoms from the gas": -0.32}, "gap_eV": {"r²SCAN+rVV10": 5.34, "HSE06-D3(BJ)": 6.68}, "dipole_e_Å": -0.69}, {"state": "the path's end", "is": "a minimum", "energy_eV": -2.27, "lengths_Å": {"F101–Si79": 1.58, "Ta96–O94": 1.9, "Ta96–F101": 3.89, "O94–Si79": 3.75}, "stiff_vibrations_per_cm": [3871], "bonded_neighbours_Å": {"Si79": "F101 1.58, O70 1.63, O68 1.64, O80 1.66", "O94": "H95 0.96, Ta96 1.90", "Ta96": "F100 1.84, F97 1.88, F98 1.89, F99 2.30, O94 1.90, O78 1.94", "F101": "Si79 1.58"}, "bader_charges_e": {"Si79": 3.35, "O94": -1.18, "Ta96": 3.18, "F101": -0.87, "sum over the atoms from the gas": -0.53}, "gap_eV": {"r²SCAN+rVV10": 5.84, "HSE06-D3(BJ)": 7.1}, "dipole_e_Å": -0.86, "other_bonds_since_the_reactants": "Si71–F99 and O78–Ta96 formed, and Si71–O78 and Ta96–F99 parted"}]}, "structures": {"about": "Positions in Å of the reacting groups and the atoms that hold them, with the vacuum along +z. The minima and saddles are r²SCAN+rVV10's. The slab is periodic in its plane, so two bonded atoms may be printed a cell apart.", "the path's start": "O68 11.73 6.11 13.31; O70 9.78 6.17 15.08; Si71 9.32 0.52 14.23; O78 8.80 1.75 15.22; Si79 11.37 6.38 14.89; O80 12.13 7.76 15.35; O94 12.12 5.14 15.72; H95 12.42 4.37 15.21; Ta96 11.92 4.63 17.90; F97 13.58 5.48 18.08; F98 11.74 4.21 19.68; F99 12.79 3.12 17.18; F100 10.28 3.86 17.37; F101 11.11 6.32 17.75", "saddle 1": "O68 11.76 6.18 13.32; O70 9.73 6.28 15.12; Si71 9.33 0.52 14.25; O78 8.81 1.75 15.24; Si79 11.34 6.23 14.94; O80 12.17 7.66 15.33; O94 11.32 4.30 14.78; H95 11.54 3.96 13.90; Ta96 11.89 3.48 16.54; F97 13.63 3.57 15.84; F98 12.58 3.66 18.25; F99 11.73 1.68 16.20; F100 10.14 3.69 17.16; F101 11.85 5.63 16.51", "saddle 2": "O68 11.75 6.14 13.41; O70 9.73 6.37 15.15; Si71 9.35 0.44 14.25; O78 8.83 1.77 15.15; Si79 11.32 6.51 14.96; O80 12.13 7.86 15.40; O94 10.54 3.86 14.39; H95 11.05 4.23 13.66; Ta96 11.40 3.01 15.88; F97 12.90 2.86 14.72; F98 12.66 3.28 17.23; F99 11.18 1.17 16.04; F100 10.08 3.65 17.04; F101 11.99 5.37 15.91", "the path's end": "O68 11.77 6.09 13.42; O70 9.75 6.25 15.12; Si71 9.61 0.05 14.30; O78 8.71 2.40 15.29; Si79 11.35 6.48 14.95; O80 12.09 7.93 15.28; O94 11.34 2.80 15.68; H95 12.28 2.79 15.87; Ta96 9.88 2.36 16.83; F97 11.14 1.65 18.03; F98 8.58 1.36 17.77; F99 10.12 0.31 15.83; F100 9.52 4.02 17.56; F101 12.05 5.48 15.96"}, "notes_on_the_results": {"doubts": ["The path's start lies 0.41 eV above the adsorbed complex. No path up to it was converged, so a higher saddle may lie there.", "By the path's end, Si71–O78 parted too. The equation doesn't show that, and the energies include it.", "The potential also found a path 0.5 eV lower, after whose saddle the named product didn't form or hold. So there may be an easier way, as to a neighbouring atom.", "DFT also followed a path whose top lies 0.51 eV lower. It was passed over for a side reaction or for its product, so there may be an easier way.", "In the adsorbed complex, from which the barrier counts, the gas is bonded to O91 and not to the reacting site. In r²SCAN+rVV10 0.41 eV of that value is its move from there to the path's start."]}, "run_times": ["search for a molecule's low forms with the learned potential OrbMol-v2 (6 atoms): 13 s on 8 vCPUs (AMD EPYC).", "search for the step's paths with the learned potential PET-MAD and D3(BJ) (101 atoms): 5,632 s on 16 vCPUs (AMD EPYC).", "r²SCAN+rVV10 relaxation, with the learned potential PET-MAD choosing the steps, 8 runs (95 to 101 atoms): 51 to 186 s each on 16 vCPUs (AMD EPYC, AMD EPYC 9755, Intel Xeon, Intel Xeon 6975P-C).", "r²SCAN+rVV10 single point, with a search for lower electronic states, 13 runs (95 to 101 atoms): 69 to 131 s each on 16 vCPUs (AMD EPYC, AMD EPYC 9755, Intel Xeon).", "r²SCAN+rVV10 relaxation of a molecule in the DFT code, with the learned potential PET-MAD choosing the steps (6 atoms): 30 s on 8 vCPUs (Intel Xeon).", "r²SCAN+rVV10 single point of a molecule in the DFT code, with a search for lower electronic states (6 atoms): 41 s on 8 vCPUs (Intel Xeon).", "r²SCAN+rVV10 search for saddles and their ends in the DFT code, with the learned potential PET-MAD choosing the steps (101 atoms): 1,575 s on 16 vCPUs (AMD EPYC).", "search for the lowest product with the learned potential PET-MAD and D3(BJ) (101 atoms): 499 s on 16 vCPUs (AMD EPYC).", "rev-vdW-DF2 single point, with a search for lower electronic states, 2 runs (95 to 101 atoms): 46 to 103 s each on 16 vCPUs (AMD EPYC).", "RPBE single point, with a search for lower electronic states, 2 runs (95 to 101 atoms): 34 to 47 s each on 16 vCPUs (AMD EPYC, AMD EPYC 9755).", "HSE06-D3(BJ) single point, with a search for lower electronic states (101 atoms): 17 s on one H100.", "ωB97M-V single point, with a search for lower electronic states (101 atoms): 30 s on one H100.", "rev-vdW-DF2 single point of a molecule in the DFT code, with a search for lower electronic states (6 atoms): 22 s on 8 vCPUs (AMD EPYC).", "RPBE single point of a molecule in the DFT code, with a search for lower electronic states (6 atoms): 16 s on 8 vCPUs (AMD EPYC).", "HSE06-D3(BJ) single point of a molecule in the DFT code, with a search for lower electronic states (6 atoms): 29 s on 8 vCPUs (AMD EPYC).", "ωB97M-V single point of a molecule in the DFT code, with a search for lower electronic states (6 atoms): 51 s on 8 vCPUs (AMD EPYC).", "HSE06-D3(BJ) single point, with a search for lower electronic states (95 atoms): 13 s on one H200.", "ωB97M-V single point, with a search for lower electronic states (95 atoms): 26 s on one H200.", "rev-vdW-DF2 single points on 4 structures in the DFT code, with a search for lower electronic states (101 atoms): 149 s on 16 vCPUs (AMD EPYC).", "RPBE single points on 4 structures in the DFT code, with a search for lower electronic states (101 atoms): 189 s on 16 vCPUs (Intel Xeon 6975P-C).", "HSE06-D3(BJ) single points on 4 structures in the DFT code, with a search for lower electronic states (101 atoms): 70 s on one H100.", "ωB97M-V single points on 4 structures in the DFT code, with a search for lower electronic states (101 atoms): 140 s on one H100.", "r²SCAN+rVV10 force constants by finite differences in the DFT code, 5 runs (95 to 101 atoms): 498 to 1,122 s each on 16 vCPUs (AMD EPYC, AMD EPYC 9755, Intel Xeon 6975P-C).", "r²SCAN+rVV10 force constants by finite differences in the DFT code (6 atoms): 146 s on 8 vCPUs (AMD EPYC)."]}